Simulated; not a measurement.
{"material": "amorphous SiO₂/largely crystalline HfO₂ with an oxide layer of Ba, at 10.9×10¹⁴ cations/cm²", "family": "thinner and thicker dipole layers between amorphous silica and largely crystalline hafnia", "design": {"dopant": "Ba", "codopant": null, "share": 50, "cations": 12}, "added_cations_1e14_per_cm2": {"Ba": 10.88}, "method": "Learned potentials made this structure. NEP89 quenched the two films, and PET-MAD relaxed them, and then, with every mass set to 25 u, melted the middle of the stack at 5000 K, held it at 3200 K for 4.5 ps, cooled it to 1400 K in 9 ps and then to 100 K, and relaxed it. r²SCAN at 500 eV (PAW, Γ point, dipole correction) then relaxed it for up to 12 steps, towards 0.12 eV/Å. Atoms tagged 0 stayed where the potentials put them, and those tagged 2 moved as one body. The undoped stacks' and crystalline oxides' values were calculated beforehand in the DFT code, with the same PAW files. A threshold shift is the vacuum step of a blank, which is the same stack with a layer of HfO₂, less this stack's. The blank's layer has as many cations as this one. What HSE06 adds to the blank is taken from a blank with eight. No cell was tested for whether bonds still join the silica to the hafnia.", "check_against_measurements": "At this dose the method failed its check. With La, Al and Y, mean shifts from the blank were 0.37 V off, where predicting no shift gives 0.29, though the three came out in the measured order. From the stack with no layer, which wasn't the check's zero, they were 0.20 V off. The measured values were interpolated or scaled from other doses, and the other elements and quantities are unchecked at this one. No measured shift was compared for Ba.", "limits": "There is no silicon channel, gate metal or fixed charge, and the layer was put at the interface by hand. The potentials have no explicit long-range electrostatics. PET-MAD's energies favour large dipoles more than r²SCAN's do, so it probably exaggerates differences between layers. The slab's free faces can set its gap. The melt's height is fixed by an assumed volume for each oxide, which the added thickness mostly repeats.", "note": "This is one small glass. Its step scatters from glass to glass by 0.6 to 1.2 V, depending on the layer, so only the mean of many is a prediction. A state's shares are as the DFT code divides it among the atoms, and another division would give other shares.", "zero_of_the_shifts": "The blank only adds HfO₂ to HfO₂, which should shift nothing, yet its vacuum step lies 0.41 ± 0.05 V from that of the stack with no layer, for an unknown cause. So the zero of these shifts is unsure by about that much, and those from the blank were mostly more negative than the measured ones.", "threshold_shift_of_all_cells_V": {"mean": -1.905, "standard_error": 0.092, "cells": 128, "mean_from_the_stack_with_no_layer": -1.495}, "r2SCAN": {"vacuum_step_hafnia_less_silica_eV": 0.674, "slab_gap_eV": 2.565, "highest_filled_state_shares": {"O": 0.89, "Si": 0.0, "Hf": 0.0, "Ba": 0.11}, "lowest_empty_state_shares": {"O": 0.59, "Si": 0.13, "Hf": 0.0, "Ba": 0.28}, "threshold_shift_V": -2.467, "largest_force_left_eV_per_angstrom": 0.095, "dopants": {"Ba": {"effective_coordination_number": 5.26, "oxygen_bond_angstrom": 2.669, "share_of_its_oxygens_on_Si": 0.65, "share_of_its_oxygens_on_Hf": 0.38}}, "Si_O_Si_bridges": 39, "oxygens_on_one_Si": 18, "O_O_bonds": 0}, "structure_from_the_learned_potentials": {"cell_angstrom": [10.5, 10.5, 31.0], "elements": "O O O O O O Si Si Si O O O Si O Si Si Si Si O O O O O Si O O O Si O O Si O O O Si O O O Si O O Si O O O O O Si Si O Si O O O O O Si O O Si O Si O Si Si Si O O Si O O O O Hf Hf O Hf Hf O O Hf O O O Hf O O O O O O O Hf O Hf O O O O O Hf Hf O O O Hf Hf Hf O Hf O Hf O O O Hf O Hf O O O O O Hf O O O O O Hf O O Hf O Hf O O O Hf O O Hf Hf O Ba O O O O Ba Ba O Ba Ba O Ba O Ba O Ba O O Ba O Ba Ba O Ba", "tags": "110011000000110100011000011101011011011011000001000010111000010101010111122221121222212121222121212221222112111121121212212111122212111111112212111111111111111111111111", "positions_angstrom": [[1.269, 4.176, 10.522], [1.52, 6.243, 12.306], [2.245, 6.961, 5.816], [9.739, 0.756, 5.029], [0.345, 1.838, 11.134], [3.289, 10.394, 14.707], [4.377, 3.445, 6.597], [8.325, 4.834, 6.378], [2.793, 5.748, 6.744], [3.972, 4.904, 5.965], [1.731, 2.239, 8.668], [9.006, 8.667, 5.357], [7.084, 0.101, 11.835], [7.586, 9.14, 12.287], [6.05, 4.673, 8.606], [9.268, 1.759, 15.122], [5.438, 9.182, 6.434], [8.047, 7.608, 6.154], [8.058, 1.578, 6.8], [3.46, 5.383, 10.58], [4.212, 7.913, 10.323], [2.16, 9.079, 7.567], [0.265, 2.458, 6.606], [9.608, 6.411, 8.389], [4.755, 3.789, 8.158], [7.107, 4.02, 9.703], [1.069, 9.982, 16.125], [9.485, 2.17, 12.043], [3.973, 8.956, 5.758], [1.171, 9.361, 13.502], [6.451, 1.424, 6.678], [4.05, 0.54, 9.876], [9.669, 8.073, 15.796], [10.213, 9.863, 7.236], [8.721, 4.175, 10.08], [9.727, 3.209, 9.244], [1.187, 9.284, 5.159], [5.547, 6.025, 9.257], [4.062, 2.041, 18.436], [9.506, 5.06, 7.49], [9.097, 5.816, 9.86], [2.213, 4.97, 11.656], [5.422, 9.258, 8.077], [1.712, 4.614, 7.216], [3.032, 2.526, 6.484], [6.487, 8.022, 6.027], [5.645, 2.652, 5.966], [3.972, 6.548, 9.573], [9.346, 2.083, 5.94], [3.34, 6.514, 8.057], [2.411, 8.58, 6.031], [6.914, 4.845, 7.224], [5.919, 0.837, 12.631], [8.411, 7.38, 7.763], [8.363, 1.112, 11.63], [9.839, 2.205, 13.598], [0.712, 2.82, 9.875], [0.404, 7.352, 8.16], [8.251, 6.157, 5.441], [1.647, 2.975, 7.238], [6.047, 0.08, 5.874], [9.929, 9.63, 16.209], [5.942, 1.275, 8.211], [2.038, 9.385, 14.868], [10.173, 9.781, 5.615], [5.353, 0.075, 9.128], [8.738, 3.546, 5.456], [6.556, 10.339, 10.234], [0.667, 8.96, 8.18], [2.922, 3.88, 12.625], [0.504, 9.365, 9.697], [7.776, 2.187, 15.476], [5.648, 8.02, 15.838], [2.067, 4.434, 24.438], [9.064, 4.428, 24.444], [0.315, 0.293, 24.147], [0.32, 7.018, 25.54], [5.772, 5.402, 20.479], [5.598, 9.509, 22.262], [7.318, 5.543, 24.16], [7.349, 7.99, 21.846], [7.318, 0.294, 24.154], [5.569, 5.874, 25.971], [0.299, 3.014, 23.956], [3.816, 1.765, 25.539], [5.331, 5.946, 18.599], [2.065, 0.625, 25.957], [3.813, 4.512, 20.361], [5.564, 3.062, 25.924], [5.39, 6.894, 21.791], [2.075, 8.318, 25.903], [3.834, 8.267, 23.951], [0.311, 1.766, 25.539], [0.307, 6.827, 20.142], [3.825, 7.02, 25.539], [2.397, 7.883, 15.388], [9.071, 8.315, 25.917], [0.07, 9.615, 20.395], [2.071, 5.878, 25.963], [2.059, 3.064, 25.906], [5.57, 9.679, 24.435], [0.366, 8.202, 21.742], [9.067, 0.62, 25.964], [3.82, 0.294, 24.145], [5.575, 8.316, 25.914], [7.496, 2.902, 21.887], [5.68, 10.412, 20.088], [5.57, 4.429, 24.447], [9.006, 9.406, 22.392], [3.579, 2.97, 21.731], [2.065, 4.237, 22.283], [3.886, 4.732, 17.875], [5.562, 0.619, 25.962], [7.461, 9.303, 20.314], [5.234, 3.061, 17.922], [7.314, 1.766, 25.546], [2.434, 5.997, 18.546], [9.066, 9.679, 24.437], [7.09, 1.366, 20.649], [9.073, 5.872, 25.968], [3.824, 3.015, 23.958], [6.013, 10.156, 18.233], [3.822, 5.542, 24.154], [8.932, 0.224, 20.831], [7.399, 4.144, 20.276], [5.595, 3.841, 22.191], [4.058, 9.168, 20.083], [9.058, 3.063, 25.922], [7.312, 3.012, 23.961], [2.068, 9.684, 24.431], [9.131, 6.966, 21.986], [0.316, 5.54, 24.154], [3.789, 8.357, 21.866], [2.082, 9.396, 22.365], [0.24, 2.768, 21.732], [9.074, 4.203, 22.241], [9.867, 1.849, 20.007], [7.373, 6.684, 20.245], [1.891, 5.514, 20.431], [4.371, 1.671, 20.046], [0.314, 8.265, 23.954], [7.322, 7.02, 25.546], [9.151, 5.568, 20.351], [7.324, 8.264, 23.956], [9.858, 7.844, 13.159], [1.988, 1.819, 21.451], [10.373, 2.355, 16.152], [8.903, 3.691, 11.615], [9.064, 5.481, 18.349], [7.025, 7.891, 10.15], [4.692, 2.636, 11.261], [9.25, 0.087, 15.04], [2.391, 9.565, 11.229], [2.334, 2.351, 15.329], [9.396, 10.001, 17.665], [8.05, 2.904, 17.986], [2.286, 6.987, 21.689], [5.935, 0.091, 15.341], [3.394, 4.857, 16.011], [7.531, 7.882, 17.806], [3.652, 0.815, 17.495], [9.098, 1.596, 22.35], [3.891, 8.564, 17.554], [0.334, 4.251, 20.315], [1.16, 0.67, 18.676], [4.23, 6.573, 14.332], [2.735, 3.042, 18.33], [0.545, 6.042, 16.839]]}, "structure_after_r2SCAN": {"cell_angstrom": [10.5, 10.5, 31.0], "elements": "O O O O O O Si Si Si O O O Si O Si Si Si Si O O O O O Si O O O Si O O Si O O O Si O O O Si O O Si O O O O O Si Si O Si O O O O O Si O O Si O Si O Si Si Si O O Si O O O O Hf Hf O Hf Hf O O Hf O O O Hf O O O O O O O Hf O Hf O O O O O Hf Hf O O O Hf Hf Hf O Hf O Hf O O O Hf O Hf O O O O O Hf O O O O O Hf O O Hf O Hf O O O Hf O O Hf Hf O Ba O O O O Ba Ba O Ba Ba O Ba O Ba O Ba O O Ba O Ba Ba O Ba", "tags": "110011000000110100011000011101011011011011000001000010111000010101010111122221121222212121222121212221222112111121121212212111122212111111112212111111111111111111111111", "positions_angstrom": [[1.196, 4.256, 10.395], [1.515, 6.284, 12.196], [2.245, 6.961, 5.816], [9.739, 0.756, 5.029], [0.388, 1.853, 11.073], [3.147, 10.536, 14.287], [4.377, 3.445, 6.597], [8.325, 4.834, 6.378], [2.793, 5.748, 6.744], [3.972, 4.904, 5.965], [1.731, 2.239, 8.668], [9.006, 8.667, 5.357], [7.118, 0.117, 11.792], [7.588, 9.152, 12.259], [6.05, 4.673, 8.606], [9.215, 1.887, 14.98], [5.438, 9.182, 6.434], [8.047, 7.608, 6.154], [8.058, 1.578, 6.8], [3.466, 5.343, 10.539], [4.214, 7.893, 10.342], [2.16, 9.079, 7.567], [0.265, 2.458, 6.606], [9.608, 6.411, 8.389], [4.755, 3.789, 8.158], [7.104, 4.017, 9.688], [1.048, 10.183, 15.975], [9.523, 2.152, 11.972], [3.973, 8.956, 5.758], [0.93, 9.506, 13.366], [6.451, 1.424, 6.678], [4.051, 0.538, 9.86], [9.653, 8.264, 15.813], [10.213, 9.863, 7.236], [8.719, 4.158, 10.047], [9.696, 3.18, 9.191], [1.187, 9.284, 5.159], [5.552, 6.032, 9.235], [4.171, 2.122, 18.02], [9.506, 5.06, 7.49], [9.091, 5.804, 9.844], [2.157, 4.978, 11.566], [5.422, 9.258, 8.077], [1.712, 4.614, 7.216], [3.032, 2.526, 6.484], [6.487, 8.022, 6.027], [5.645, 2.652, 5.966], [3.977, 6.539, 9.573], [9.346, 2.083, 5.94], [3.34, 6.514, 8.057], [2.411, 8.58, 6.031], [6.914, 4.845, 7.224], [5.965, 0.89, 12.559], [8.411, 7.38, 7.763], [8.42, 1.082, 11.548], [9.937, 2.217, 13.498], [0.695, 2.844, 9.829], [0.404, 7.352, 8.16], [8.251, 6.157, 5.441], [1.647, 2.975, 7.238], [6.047, 0.08, 5.874], [9.907, 9.839, 16.189], [5.942, 1.275, 8.211], [1.915, 9.556, 14.658], [10.173, 9.781, 5.615], [5.358, 0.072, 9.129], [8.738, 3.546, 5.456], [6.571, 10.32, 10.203], [0.667, 8.96, 8.18], [2.78, 3.833, 12.519], [0.5, 9.379, 9.684], [7.715, 2.38, 15.161], [5.577, 8.091, 15.535], [2.117, 4.47, 24.089], [9.114, 4.464, 24.095], [0.365, 0.329, 23.797], [0.37, 7.054, 25.19], [5.821, 5.447, 20.169], [5.646, 9.573, 21.895], [7.368, 5.58, 23.81], [7.405, 8.056, 21.512], [7.368, 0.33, 23.804], [5.619, 5.91, 25.621], [0.349, 3.051, 23.606], [3.866, 1.801, 25.19], [5.385, 6.046, 18.291], [2.115, 0.661, 25.607], [3.872, 4.541, 20.0], [5.614, 3.098, 25.574], [5.412, 6.955, 21.44], [2.125, 8.354, 25.553], [3.884, 8.303, 23.602], [0.361, 1.802, 25.189], [0.363, 6.849, 19.788], [3.875, 7.056, 25.189], [2.306, 8.054, 15.142], [9.12, 8.351, 25.567], [0.156, 9.607, 20.074], [2.121, 5.914, 25.613], [2.108, 3.101, 25.556], [5.62, 9.716, 24.085], [0.433, 8.216, 21.419], [9.116, 0.656, 25.615], [3.869, 0.33, 23.795], [5.625, 8.352, 25.565], [7.55, 2.912, 21.545], [5.724, 10.462, 19.747], [5.62, 4.465, 24.098], [9.032, 9.463, 22.016], [3.643, 3.026, 21.395], [2.137, 4.285, 21.93], [3.968, 4.808, 17.538], [5.611, 0.656, 25.613], [7.494, 9.33, 19.947], [5.341, 3.156, 17.562], [7.364, 1.802, 25.197], [2.524, 6.065, 18.242], [9.116, 9.715, 24.088], [7.153, 1.416, 20.242], [9.123, 5.908, 25.619], [3.874, 3.052, 23.609], [6.018, 10.145, 17.898], [3.872, 5.578, 23.805], [9.008, 0.232, 20.397], [7.452, 4.189, 19.966], [5.641, 3.878, 21.842], [4.041, 9.279, 19.747], [9.107, 3.099, 25.573], [7.362, 3.049, 23.612], [2.118, 9.72, 24.082], [9.191, 7.005, 21.661], [0.366, 5.577, 23.804], [3.836, 8.421, 21.529], [2.13, 9.446, 22.019], [0.29, 2.798, 21.389], [9.128, 4.226, 21.894], [10.017, 1.867, 19.672], [7.421, 6.716, 19.958], [1.955, 5.549, 20.116], [4.413, 1.706, 19.626], [0.364, 8.301, 23.604], [7.372, 7.056, 25.196], [9.195, 5.603, 20.07], [7.374, 8.3, 23.607], [9.761, 7.871, 13.241], [2.061, 1.868, 21.1], [10.276, 2.525, 16.018], [8.917, 3.672, 11.57], [9.042, 5.528, 18.059], [7.038, 7.88, 10.184], [4.63, 2.618, 11.297], [9.152, 0.219, 15.009], [2.38, 9.597, 11.262], [2.217, 2.473, 15.121], [9.417, 10.262, 17.641], [8.155, 2.92, 17.762], [2.346, 7.04, 21.343], [5.843, 0.252, 15.255], [3.444, 4.99, 15.694], [7.48, 7.864, 17.528], [3.79, 0.924, 17.024], [9.144, 1.619, 21.953], [3.865, 8.506, 17.302], [0.392, 4.295, 19.974], [1.471, 0.68, 18.631], [4.14, 6.748, 14.035], [2.826, 3.103, 17.914], [0.515, 6.134, 16.731]]}, "run_times": ["melt and quench of 2 cells with the learned potential PET-MAD, 64 runs (168 atoms): 2,013 to 5,289 s each on 4 vCPUs (AMD EPYC, Intel Xeon).", "r²SCAN relaxation, 127 runs (168 atoms): 137 to 1,746 s each on 16 vCPUs (AMD EPYC, Intel Xeon).", "HSE06 single point, 4 runs (168 atoms): 495 to 1,125 s each on 16 vCPUs (AMD EPYC, Intel Xeon).", "r²SCAN relaxation (168 atoms): 643 s on 16 vCPUs (AMD EPYC)."]}